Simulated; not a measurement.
{"formula": "Li8IrO6", "space_group": "R-3", "property": "band gap", "method": {"name": "HSE06, without phonons or spin–orbit coupling", "program": "The DFT code (and the DFT code for the ground state's spin–orbit coupling)", "known_error": "In our one test on a magnet of a 4d or 5d metal HSE06's gap was about 2 eV wider than the measured one, and in 44 magnetic insulators of 3d metals it missed by 0.7 eV on average."}, "notes": ["Whether the gap is direct is judged in the zone of the magnetic cell, which is twice as large as the crystal's primitive cell and folds its bands.", "HSE06 with spin–orbit coupling isn't set up here for magnets.", "Spin–orbit coupling, which is left out, may change this gap.", "An atomic sphere holds only a third to three quarters of a 4d or 5d ion's spin.", "The remaining notes are on the crystal's structure and ground state.", "The magnetic orders were compared without spin–orbit coupling, which is strong on Ir, and can change which is lowest.", "r²SCAN can choose the wrong magnetic order, or give one to a crystal that really has none."], "caution": "Some of these results are doubtful; see the notes after them.", "values": {"band_gap_eV": 1.6, "gap_type": "indirect, but nearly direct", "least_direct_gap_eV": 1.62, "band_gap_with_spin_orbit_eV": null, "sizes_of_the_largest_moments_within_atomic_spheres_μB": {"Ir": 0.55}}, "structure": {"cell": {"a": 5.387, "c": 14.914}, "sites": [["Li", "6c", 0, 0, 0.3415], ["Li", "18f", 0.0159, 0.3676, 0.8827], ["Ir", "3a", 0, 0, 0], ["O", "18f", 0.0106, 0.3158, 0.0801]], "relaxed_in": "r²SCAN", "starting_structure": "a calculated one from the Materials Project"}, "ground_state": {"method": "r²SCAN", "program": "The DFT code, and the DFT code for spin–orbit coupling, in r²SCAN's locally collinear form", "energy_above_hull_meV_per_atom": 13, "band_gap_eV": 0.27, "band_gap_with_spin_orbit_eV": 0.51, "magnetic_order": "antiferromagnetic"}, "notes_on_the_results": {"notes": ["HSE06 can hold up moments and open a false gap in a compound of a 4d or 5d metal that is really a metal, as many ruthenates and molybdates are.", "The remaining notes are on the crystal's structure and ground state.", "Spin–orbit coupling takes the ground state's largest spin moment from 0.51 to 0.03 μB.", "The two runs' gaps are 0.53 eV with the coupling and 0.29 eV without it, and the gap that is given adds that change to the ground state's own. The spins' common axis was held where it started, and another may be lower in energy.", "With spin–orbit coupling, Ir's spin density can point many ways within each atom, and r²SCAN has no unique form for that. The run with it takes the locally collinear form, which follows the spin's direction at each point. The gap and Ir's spin can depend strongly on that choice, and on the code. The projected form, which is the DFT code's default and takes only the spin along one axis, tends to give narrower gaps, and the multicollinear form wider ones. None is known to be the most accurate."]}, "run_times": {"this_property": ["HSE06 single point with band energies, 2 runs (30 atoms, 32 k-points, spin-polarised): 55 s (bands at 2 k-points) and 61 s (bands at 7 k-points) on 16 vCPUs (AMD EPYC)."]}}